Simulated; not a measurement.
{"formula": "Mg2In8Sn", "space_group": "C2/m", "property": "electric field gradients and quadrupole couplings", "method": {"name": "r²SCAN", "program": "dft", "known_error": "In our tests on 74 crystals, 83 quadrupole couplings of various elements lay typically 10% from the measured ones, and within 25% four times in five, though small ones can be far off."}, "notes": ["The gradients are for atoms at rest. Vzz is the tensor's principal value of largest size. A coupling is the size of eQVzz/h, for the isotope's tabulated quadrupole moment Q (Stone, IAEA, INDC(NDS)-0833, 2021). A site's number counts its element's sites in the structure's order.", "Spin–orbit coupling is left out, which can move the gradients at and beside In and Sn. In our tests it moved some heavy elements' by next to nothing, and Bi's in Bi₂Se₃ by over half."], "caution": "Some of these results are doubtful; see the notes after them.", "structure": {"cell": {"a": 21.257, "b": 4.505, "c": 6.325, "beta": 107.87}, "sites": [["Mg", "4i", 0.2971, 0, 0.1935], ["In", "4i", 0.1145, 0, 0.4663], ["In", "4i", 0.1434, 0, 0.9985], ["In", "4i", 0.2896, 0, 0.6697], ["In", "4i", 0.4567, 0, 0.2668], ["Sn", "2a", 0, 0, 0]], "relaxed_in": "r²SCAN", "starting_structure": "a calculated one from the Alexandria database"}, "values": {"sites": {"Mg": {"Vzz_1e21_V_per_m2": 0.24, "asymmetry": 0.73, "isotope": "25Mg", "quadrupole_coupling_size_MHz": 1.14, "highest_NQR_line_MHz": 0.315}, "In1": {"Vzz_1e21_V_per_m2": -5.58, "asymmetry": 0.19, "Vzz_axis": "towards a neighbouring In", "isotope": "115In", "quadrupole_coupling_size_MHz": 104, "highest_NQR_line_MHz": 17.3}, "In2": {"Vzz_1e21_V_per_m2": 3.65, "asymmetry": 0.9, "Vzz_axis": "towards a neighbouring In", "isotope": "115In", "quadrupole_coupling_size_MHz": 68.1, "highest_NQR_line_MHz": 10.6}, "In3": {"Vzz_1e21_V_per_m2": 5.84, "asymmetry": 0.6, "Vzz_axis": "at 80° to its shortest bond (to Mg)", "isotope": "115In", "quadrupole_coupling_size_MHz": 109, "highest_NQR_line_MHz": 17.6}, "In4": {"Vzz_1e21_V_per_m2": -4.34, "asymmetry": 0.26, "Vzz_axis": "towards a neighbouring In", "isotope": "115In", "quadrupole_coupling_size_MHz": 81.1, "highest_NQR_line_MHz": 13.4}, "Sn": {"Vzz_1e21_V_per_m2": 4.68, "asymmetry": 0.34}}}, "ground_state": {"method": "r²SCAN", "program": "dft", "energy_above_hull_meV_per_atom": 52, "magnetic_order": "none"}, "notes_on_the_results": {"notes": ["At In1, a coarser mesh of k-points changes the gradient by 6%.", "By Löwdin's projections, In1's p orbital along the axis of Vzz holds 0.64 electrons, and the two across it 0.56 each on average; In3's p orbital along the axis of Vzz holds 0.62 electrons, and the two across it 0.79 each on average; In4's p orbital along the axis of Vzz holds 0.64 electrons, and the two across it 0.59 each on average. These counts move charge from anions to cations, so they compare only between sites with like neighbours, and to about 0.03 electron. In our tests an imbalance of under 0.2 electron followed the gradient poorly.", "At Mg and Sn, a coarser mesh of k-points may change the gradient by up to a quarter, or by 0.04 × 10²¹ V/m² where it is small.", "Where the asymmetry is near 1, Vzz's sign and axis say little.", "The remaining notes are on the crystal's structure and ground state.", "The crystal's relaxation moved far from the starting structure."]}, "run_times": {"this_property": ["r²SCAN single point with electric field gradients, 2 runs (11 atoms): 13 s (336 k-points) and 30 s (750 k-points) on 16 vCPUs (Intel Xeon).", "r²SCAN single point (11 atoms, 336 k-points): 19 s on 16 vCPUs (Intel Xeon).", "Together these used 17 vCPU-minutes."]}}